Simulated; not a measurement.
{"formula": "LaAgOS", "space_group": "P4/nmm", "property": "electric field gradients and quadrupole couplings", "method": {"name": "r²SCAN", "program": "dft", "known_error": "In our tests on 74 crystals, 83 quadrupole couplings of various elements lay typically 10% from the measured ones, and within 25% four times in five, though small ones can be far off."}, "notes": ["The gradients are for atoms at rest. Vzz is the tensor's principal value of largest size. A coupling is the size of eQVzz/h, for the isotope's tabulated quadrupole moment Q (Stone, IAEA, INDC(NDS)-0833, 2021).", "The remaining notes are on the crystal's structure and ground state.", "r²SCAN puts Cu's and Ag's filled d levels too high, so such a compound's gap is typically 0.6 to 1.1 eV too narrow, and can close."], "structure": {"origin_choice": 2, "cell": {"a": 4.069, "c": 9.099}, "sites": [["Ag", "2a", 0.75, 0.25, 0], ["La", "2c", 0.25, 0.25, 0.3646], ["O", "2b", 0.75, 0.25, 0.5], ["S", "2c", 0.25, 0.25, 0.8081]], "relaxed_in": "r²SCAN", "starting_structure": "a measured one from the Crystallography Open Database"}, "values": {"sites": {"Ag": {"Vzz_1e21_V_per_m2": -1.3, "asymmetry": 0.0}, "La": {"Vzz_1e21_V_per_m2": 9.93, "asymmetry": 0.0, "Vzz_axis": "along c", "isotope": "139La", "quadrupole_coupling_size_MHz": 49.5, "highest_NQR_line_MHz": 10.6}, "O": {"Vzz_1e21_V_per_m2": 0.48, "asymmetry": 0.0, "isotope": "17O", "quadrupole_coupling_size_MHz": 0.296, "highest_NQR_line_MHz": 0.089}, "S": {"Vzz_1e21_V_per_m2": 3.35, "asymmetry": 0.0, "isotope": "33S", "quadrupole_coupling_size_MHz": 5.63, "highest_NQR_line_MHz": 2.81}}}, "ground_state": {"method": "r²SCAN", "program": "dft", "energy_above_hull_meV_per_atom": 0, "magnetic_order": "none"}, "run_times": {"this_property": ["r²SCAN single point with electric field gradients (8 atoms, 256 k-points): 6 s on 4 vCPUs (AMD EPYC)."]}}